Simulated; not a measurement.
{"series": "F crossing amorphous compounds that are half Ta", "what_changes": "the other half", "about": "These values are gathered from the members' own records, and the series may have further members that aren't given here. A pair of members is compared in the methods that have both. The methods disagree on it if two put it in opposite orders, each by more than any stated margin, and it's otherwise too close to tell if one is within that margin. Signs are counted likewise. A percentage is null where the mean size is within the margin. Agreement between methods doesn't show that they're right.", "quantities": [{"quantity": "the solution energy at a cell's lowest site, from the element's gas (or diamond, or α-boron), in eV", "methods_and_checks": ["Plane-wave PAW DFT in VASP 6.6.1, as means over periodic cells of 100 to 120 atoms that learned potentials quenched. The learned potential PET-MAD-S 1.6 mapped the guest's sites and hops. r²SCAN chose among them, and relaxed the lowest site and the highest saddle. PBEsol and RPBE are single points on those structures, scaled to their own volumes of the host, and may themselves prefer others. No value includes vibrations, and the search can miss a lower site or chain. Between the cells of one glass, the activation energy of diffusion has a standard deviation of about 15%. The solution energy's is 0.06 eV for H in alloys and 0.2 eV in nitrides and carbides (of a typical 0.4 eV), 0.2 to 0.3 eV for N, O and F (about 10%), 0.3 to 0.4 eV for B, C and Cl (35 to 50%), and 0.2, 0.45 and 0.7 eV for He, S and Ar (about 20%). Br's is 0.7 eV, as large as its typical value. A smaller difference between two hosts may be chance. This sort of case hasn't been checked against measurements. For H in metallic glasses, the same calculation mostly gave barriers that were too high, by 30 to 80%, and too low a D."], "members": [{"member": "amorphous TaC", "note": "The mean activation energies are over only 2 of the 3 cells. Its record lists doubts.", "r²SCAN": -4.12, "PBEsol": -3.89, "RPBE": -3.39}, {"member": "amorphous Ta₅₀C₂₅N₂₅", "note": "Its record lists doubts.", "r²SCAN": -3.9, "PBEsol": -3.58, "RPBE": -3.22}, {"member": "amorphous TaN", "note": "The mean activation energies are over only 2 of the 3 cells. Its record lists doubts.", "r²SCAN": -4.2, "PBEsol": -3.8, "RPBE": -3.45}, {"member": "amorphous Ta₅₀N₃₂O₁₈", "note": "Its record lists doubts.", "r²SCAN": -4.51, "PBEsol": -4.22, "RPBE": -3.7}], "agreement": {"margin": 0.05, "all methods": {"on_each_member's_sign": {"agree": 4, "disagree": 0}, "on_each_pair's_order": {"agree": 5, "disagree": 1}}, "PBEsol against r²SCAN": {"on_each_member's_sign": {"agree": 4, "disagree": 0}, "on_each_pair's_order": {"agree": 5, "disagree": 1}, "mean_difference": 0.31, "mean_absolute_difference_as_percent_of_the_mean_size": 7.4, "mean_absolute_difference_in_changes_between_members_as_percent_of_their_mean_size": 28.3}, "RPBE against r²SCAN": {"on_each_member's_sign": {"agree": 4, "disagree": 0}, "on_each_pair's_order": {"agree": 6, "disagree": 0}, "mean_difference": 0.742, "mean_absolute_difference_as_percent_of_the_mean_size": 17.8, "mean_absolute_difference_in_changes_between_members_as_percent_of_their_mean_size": 21.5}}}, {"quantity": "the activation energy of permeation: the highest saddle on the lowest endless chain, from the element's gas (or diamond, or α-boron), in eV", "methods_and_checks": ["Plane-wave PAW DFT in VASP 6.6.1, as means over periodic cells of 100 to 120 atoms that learned potentials quenched. The learned potential PET-MAD-S 1.6 mapped the guest's sites and hops. r²SCAN chose among them, and relaxed the lowest site and the highest saddle. PBEsol and RPBE are single points on those structures, scaled to their own volumes of the host, and may themselves prefer others. No value includes vibrations, and the search can miss a lower site or chain. Between the cells of one glass, the activation energy of diffusion has a standard deviation of about 15%. The solution energy's is 0.06 eV for H in alloys and 0.2 eV in nitrides and carbides (of a typical 0.4 eV), 0.2 to 0.3 eV for N, O and F (about 10%), 0.3 to 0.4 eV for B, C and Cl (35 to 50%), and 0.2, 0.45 and 0.7 eV for He, S and Ar (about 20%). Br's is 0.7 eV, as large as its typical value. A smaller difference between two hosts may be chance. This sort of case hasn't been checked against measurements. For H in metallic glasses, the same calculation mostly gave barriers that were too high, by 30 to 80%, and too low a D."], "members": [{"member": "amorphous TaC", "note": "The mean activation energies are over only 2 of the 3 cells. Its record lists doubts.", "r²SCAN": -0.57, "PBEsol": -0.38, "RPBE": -0.04}, {"member": "amorphous Ta₅₀C₂₅N₂₅", "note": "Its record lists doubts.", "r²SCAN": -1.14, "PBEsol": -0.75, "RPBE": -0.48}, {"member": "amorphous TaN", "note": "The mean activation energies are over only 2 of the 3 cells. Its record lists doubts.", "r²SCAN": -1.04, "PBEsol": -0.8, "RPBE": -0.45}, {"member": "amorphous Ta₅₀N₃₂O₁₈", "note": "Its record lists doubts.", "PBEsol": -1.11, "RPBE": -0.85}]}, {"quantity": "the activation energy of diffusion: the highest saddle on the lowest endless chain, over the lowest site, in eV", "methods_and_checks": ["Plane-wave PAW DFT in VASP 6.6.1, as means over periodic cells of 100 to 120 atoms that learned potentials quenched. The learned potential PET-MAD-S 1.6 mapped the guest's sites and hops. r²SCAN chose among them, and relaxed the lowest site and the highest saddle. PBEsol and RPBE are single points on those structures, scaled to their own volumes of the host, and may themselves prefer others. No value includes vibrations, and the search can miss a lower site or chain. Between the cells of one glass, the activation energy of diffusion has a standard deviation of about 15%. The solution energy's is 0.06 eV for H in alloys and 0.2 eV in nitrides and carbides (of a typical 0.4 eV), 0.2 to 0.3 eV for N, O and F (about 10%), 0.3 to 0.4 eV for B, C and Cl (35 to 50%), and 0.2, 0.45 and 0.7 eV for He, S and Ar (about 20%). Br's is 0.7 eV, as large as its typical value. A smaller difference between two hosts may be chance. This sort of case hasn't been checked against measurements. For H in metallic glasses, the same calculation mostly gave barriers that were too high, by 30 to 80%, and too low a D."], "members": [{"member": "amorphous TaC", "note": "The mean activation energies are over only 2 of the 3 cells. Its record lists doubts.", "r²SCAN": 3.3, "PBEsol": 3.38, "RPBE": 3.13}, {"member": "amorphous Ta₅₀C₂₅N₂₅", "note": "Its record lists doubts.", "r²SCAN": 2.76, "PBEsol": 2.83, "RPBE": 2.74}, {"member": "amorphous TaN", "note": "The mean activation energies are over only 2 of the 3 cells. Its record lists doubts.", "r²SCAN": 3.09, "PBEsol": 2.89, "RPBE": 2.92}, {"member": "amorphous Ta₅₀N₃₂O₁₈", "note": "Its record lists doubts.", "r²SCAN": 3.14, "PBEsol": 3.11, "RPBE": 2.85}], "agreement": {"margin": 0.05, "all methods": {"on_each_member's_sign": {"agree": 4, "disagree": 0}, "on_each_pair's_order": {"agree": 5, "disagree": 1}}, "PBEsol against r²SCAN": {"on_each_member's_sign": {"agree": 4, "disagree": 0}, "on_each_pair's_order": {"agree": 5, "disagree": 0, "too_close_to_tell": 1}, "mean_difference": -0.02, "mean_absolute_difference_as_percent_of_the_mean_size": 3.1, "mean_absolute_difference_in_changes_between_members_as_percent_of_their_mean_size": 56.3}, "RPBE against r²SCAN": {"on_each_member's_sign": {"agree": 4, "disagree": 0}, "on_each_pair's_order": {"agree": 5, "disagree": 0, "too_close_to_tell": 1}, "mean_difference": -0.162, "mean_absolute_difference_as_percent_of_the_mean_size": 5.3, "mean_absolute_difference_in_changes_between_members_as_percent_of_their_mean_size": 48.5}}}]}